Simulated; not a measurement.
{"formula": "SrCaY4S8", "space_group": "R3m", "property": "phonon spectrum", "method": {"name": "harmonic phonons by finite displacements in r²SCAN+rVV10", "program": "The DFT code for the forces and phonopy 4.13 for the interpolation, with our own scripts for the force constants and sums", "known_error": "In our tests of r²SCAN on insulators without moments, the highest optical frequency at Γ, without any longitudinal shift, was typically 1.3% from the measured one (91 crystals) and the entropy at 298 K 1.2% (62), with nine in ten within about 6 and 4%, but one soft polar mode was 30% too low."}, "notes": ["The force constants are from frozen waves at 4 distinct wavevectors, on a superlattice that is at least 16 Å across.", "The LO–TO splitting is from Born charges and ε∞ found by perturbation theory with r²SCAN.", "The optical frequencies at Γ are without the shift of the longitudinal modes.", "The sums over the modes are given whether or not the crystal survives to each temperature, and leave out anharmonicity and thermal expansion.", "An instability between the calculated wavevectors could be missed, as could a weak one to a uniform strain.", "The Debye temperature is that of a Debye spectrum with the same mean frequency, and can lie far from the usual one, which rests on the sound waves.", "The dispersion's lines are in the reciprocal axes of the conventional cell, and run from Γ up to the wave that doubles the primitive cell. A point with * is interpolated, which is least sure for the lowest branches, and can make a real mode imaginary. At ζ = 0 the longitudinal modes have their shift for that direction.", "Wavevectors q are in the reciprocal axes of the conventional cell.", "The remaining notes are on the crystal's structure and ground state.", "The gap in r²SCAN+rVV10 is typically 20 to 30% too narrow, by our tests."], "structure": {"cell": {"a": 8.092, "c": 20.25}, "sites": [["Sr", "3a", 0, 0, 0], ["Ca", "3a", 0, 0, 0.3748], ["Y", "3a", 0, 0, 0.6222], ["Y", "9b", 0.1698, 0.8302, 0.8313], ["S", "3a", 0, 0, 0.239], ["S", "3a", 0, 0, 0.7558], ["S", "9b", 0.1575, 0.8425, 0.0923], ["S", "9b", 0.1725, 0.8275, 0.5742]], "relaxed_in": "r²SCAN+rVV10", "starting_structure": "a calculated one from the Alexandria database"}, "values": {"has_imaginary_modes": false, "highest_frequency_cm-1": 361, "optical_frequencies_at_gamma_cm-1": [59, 59, 61, 87, 92, 92, 110, 110, 127, 129, 129, 180, 180, 185, 188, 188, 189, 189, 200, 202, 202, 210, 217, 218, 219, 219, 233, 234, 234, 257, 257, 264, 288, 292, 292, 312, 312, 320, 341], "highest_longitudinal_frequency_at_gamma_cm-1": 361, "frequencies_at_zone_boundary_cm-1": {"q = (0, 0, 3/2)": [39, 39, 58, 59, 59, 95, 95, 104, 105, 105, 113, 126, 144, 144, 154, 176, 176, 186, 186, 187, 190, 190, 200, 203, 203, 216, 220, 220, 231, 231, 237, 240, 255, 255, 291, 291, 293, 302, 311, 311, 348, 355], "q = (1/2, 0, 1/2)": [39, 41, 53, 62, 65, 86, 92, 97, 105, 107, 121, 136, 146, 149, 151, 176, 178, 185, 188, 191, 195, 196, 198, 200, 208, 209, 214, 223, 227, 234, 236, 244, 254, 265, 271, 286, 295, 308, 318, 322, 341, 354], "q = (0, 1/2, 1)": [40, 48, 63, 63, 88, 95, 96, 103, 103, 114, 121, 127, 133, 145, 166, 173, 174, 175, 184, 188, 189, 192, 202, 204, 209, 214, 218, 219, 225, 227, 247, 252, 257, 259, 274, 288, 295, 307, 317, 327, 334, 346]}, "dispersion_cm-1": {"(ζ, 0, 0)": {"ζ = 0": [0, 0, 0, 59, 59, 61, 87, 92, 92, 110, 110, 127, 129, 130, 180, 180, 185, 188, 188, 189, 200, 201, 202, 210, 217, 218, 218, 219, 229, 233, 234, 236, 257, 260, 264, 288, 292, 312, 312, 320, 341, 361], "ζ = 3/4*": [36, 54, 57, 68, 69, 86, 90, 95, 100, 108, 111, 125, 141, 152, 166, 173, 176, 185, 187, 187, 192, 194, 200, 205, 206, 215, 216, 221, 227, 229, 239, 243, 255, 260, 278, 293, 293, 308, 310, 322, 341, 352], "ζ = 3/2": [40, 48, 63, 63, 88, 95, 96, 103, 103, 114, 121, 127, 133, 145, 166, 173, 174, 175, 184, 188, 189, 192, 202, 204, 209, 214, 218, 219, 225, 227, 247, 252, 257, 259, 274, 288, 295, 307, 317, 327, 334, 346]}, "(ζ, ζ, 0)": {"ζ = 0": [0, 0, 0, 59, 59, 61, 87, 92, 92, 110, 110, 127, 129, 130, 180, 180, 185, 188, 188, 189, 200, 201, 202, 210, 217, 218, 218, 219, 229, 233, 234, 236, 257, 260, 264, 288, 292, 312, 312, 320, 341, 361], "ζ = 1/3*": [39, 64, 64, 67, 73, 84, 86, 98, 101, 110, 126, 137, 147, 149, 153, 171, 173, 180, 186, 189, 192, 194, 198, 205, 208, 212, 214, 222, 226, 228, 241, 249, 257, 264, 273, 287, 293, 304, 320, 331, 336, 345], "ζ = 1/2": [40, 48, 63, 63, 88, 95, 96, 103, 103, 114, 121, 127, 133, 145, 166, 173, 174, 175, 184, 188, 189, 192, 202, 204, 209, 214, 218, 219, 225, 227, 247, 252, 257, 259, 274, 288, 295, 307, 317, 327, 334, 346]}, "(0, 0, ζ)": {"ζ = 0": [0, 0, 0, 59, 59, 61, 89, 92, 92, 110, 110, 128, 129, 129, 180, 180, 185, 188, 188, 189, 189, 202, 202, 210, 212, 217, 219, 219, 226, 234, 234, 235, 257, 257, 281, 292, 292, 308, 312, 312, 341, 360], "ζ = 3/4*": [25, 25, 60, 62, 62, 67, 94, 94, 103, 103, 103, 123, 137, 137, 182, 182, 183, 185, 185, 186, 191, 191, 201, 201, 206, 216, 220, 220, 231, 231, 233, 239, 257, 257, 287, 291, 291, 305, 312, 312, 344, 358], "ζ = 3/2": [39, 39, 58, 59, 59, 95, 95, 104, 105, 105, 113, 126, 144, 144, 154, 176, 176, 186, 186, 187, 190, 190, 200, 203, 203, 216, 220, 220, 231, 231, 237, 240, 255, 255, 291, 291, 293, 302, 311, 311, 348, 355]}}, "density_of_states": {"bin_width_cm-1": 20, "percent_of_modes": [0, 1, 5, 5, 7, 6, 5, 4, 5, 14, 11, 8, 6, 4, 5, 5, 4, 3, 0]}, "mean_frequency_cm-1": 190, "mean_frequency_by_element_cm-1": {"Sr": 130, "Ca": 186, "Y": 144, "S": 220}, "debye_temperature_of_the_mean_frequency_K": 364, "widest_gap_cm-1": 0, "zero_point_energy_meV_per_atom": 35.3, "vibrational_free_energy_meV_per_atom": {"50 K": 35, "100 K": 31, "200 K": 14, "298 K": -14, "600 K": -141, "1000 K": -368}, "vibrational_entropy_J_per_K_mol_atoms": {"50 K": 3.3, "100 K": 10.1, "200 K": 22.6, "298 K": 31.4, "600 K": 48.1, "1000 K": 60.7}, "isochoric_heat_capacity_J_per_K_mol_atoms": {"50 K": 6.1, "100 K": 14.1, "200 K": 21.0, "298 K": 23.0, "600 K": 24.4, "1000 K": 24.8}, "isochoric_specific_heat_at_298_K_J_per_g_K": 0.436, "mean_on_site_force_constant_N_per_m": {"Sr": 110, "Ca": 96, "Y": 139, "S": 102}, "rms_displacement_along_one_axis_at_298_K_Å": {"Sr": 0.119, "Ca": 0.113, "Y": 0.105, "S": 0.112}, "rms_displacement_along_one_axis_at_0_K_Å": {"Sr": 0.046, "Ca": 0.054, "Y": 0.042, "S": 0.055}, "rms_displacement_by_axis_at_298_K_Å": {"Sr": {"c": 0.099, "perpendicular to c": 0.127}, "Ca": {"c": 0.115, "perpendicular to c": 0.113}, "Y": {"c": 0.111, "perpendicular to c": 0.102}, "S": {"c": 0.115, "perpendicular to c": 0.111}}}, "ground_state": {"method": "r²SCAN+rVV10", "program": "dft", "energy_above_hull_meV_per_atom": 136, "magnetic_order": "none"}, "notes_on_the_results": {"notes": ["The zone's boundary is listed only where a wave doubles the cell. The softest mode there has 61% of its kinetic energy on Y and 36% on S, and moves the atoms mostly perpendicular to c.", "The spectrum has no gap wider than 6 cm⁻¹."]}, "run_times": {"this_property": ["r²SCAN+rVV10 single point (14 atoms, 4×4×4 k-mesh): 19 s on 4 vCPUs (Intel Xeon).", "r²SCAN+rVV10 single point, 83 runs: from 7 s (14 atoms, 4×4×4 k-mesh) to 56 s (28 atoms, 32 k-points) on 16 vCPUs, summing to 28 min.", "r²SCAN DFPT permittivity and Born charges with their ground state (14 atoms, 50 k-points, further k-points of its own for the field's response): 30 s on 16 vCPUs (Intel Xeon).", "phonopy, phonon spectrum and thermal properties from given force constants (14 atoms): 6 s on 4 vCPUs (Intel Xeon).", "phonopy, phonon density of states from given force constants (14 atoms): 3 s on 4 vCPUs (Intel Xeon).", "phonopy, phonon dispersion from given force constants (14 atoms): 1 s on 4 vCPUs (Intel Xeon).", "Together these used 7.8 vCPU-hours."]}}